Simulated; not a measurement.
{"formula": "MgTe", "space_group": "F-43m", "property": "point defect", "of": {"defect": "interstitial Te"}, "method": {"name": "r²SCAN+rVV10 supercell at one k-point, searched from several starting structures in PBEsol, corrected for its size, and set against HSE06's band edges", "program": "VASP 6.6.1, with our DFT code for the band edges and the permittivity, and pydefect 0.10.1 for the correction", "known_error": "This sort of defect wasn't checked systematically, but donors' levels deeper than 0.1 eV were 0.4 eV from measured ones on average, and anion vacancies' 0.6 eV; formation energies were 0.5 eV off for Schottky and Frenkel pairs, nearly all in halides, and a like calculation of neutral oxygen vacancies was 0.8 eV off."}, "notes": ["Charges from +4 to −2 were calculated, in a supercell of 54 atoms whose images lie 13.7 Å apart. There, at one mean-value k-point, away from Γ, VASP relaxed 27 defect structures with PBEsol, and then, with r²SCAN+rVV10, the best at each charge that the defect held. A relaxation stops, often at its first step in the second functional, once it is predicted to gain under 4 meV more in the first or 8 meV in the second, and that gain is counted. One that runs out of steps may have up to 50 meV left. The size correction (after Kumagai and Oba) uses a static permittivity of 7.2.", "The remaining notes are on the crystal's structure and ground state.", "The gap in r²SCAN+rVV10 is typically 20 to 30% too narrow, by our tests.", "With spin–orbit coupling a gap in r²SCAN+rVV10 is usually too narrow, so it needn't be nearer the real one than the gap without."], "caution": "Some of these results are doubtful; see the notes after them.", "structure": {"cell": {"a": 6.441}, "sites": [["Mg", "4a", 0, 0, 0], ["Te", "4c", 0.25, 0.25, 0.25]], "relaxed_in": "r²SCAN+rVV10", "starting_structure": "a calculated one from the Open Quantum Materials Database"}, "values": {"host_band_gap_eV": 3.33, "stable_charges": [2, 0, -2], "further_charges_may_be_stable": true, "transition_levels": [{"charges": "+2/0", "above_valence_band_eV": 0.62, "below_conduction_band_eV": 2.71}, {"charges": "0/-2", "above_valence_band_eV": 3.1, "below_conduction_band_eV": 0.23}], "formation_energy_with_fermi_level_at_valence_band_top_eV": {"+3": 0.61, "+2": 0.33, "+1": 0.99, "0": 1.57, "-2": 7.77}, "formation_energy_with_fermi_level_in_mid_gap_eV": 1.57, "growth_for_these_energies": {"favours_the_defect": "most", "chemical_potentials_from_elements_at_0_K_eV": {"Te": -0.09}, "in_equilibrium_with": ["solid MgTe₂ from the Materials Project"]}, "opposite_growth": {"chemical_potentials_from_elements_at_0_K_eV": {"Te": -2.06}, "in_equilibrium_with": ["elemental Mg"], "adds_to_formation_energy_eV": 1.97}, "capture_of_a_carrier": {"charge_before": 2, "captures": "electron", "zero_phonon_line_eV": 2.67, "relaxation_energy_eV": 1.07, "mean_phonon_energy_meV": null, "huang_rhys_factor": null, "classical_barrier_to_nonradiative_capture_eV": null, "emission_peak_if_radiative_eV": 1.6, "emission_width_at_300_K_eV": 0.57}}, "ground_state": {"method": "r²SCAN+rVV10", "program": "our DFT code", "energy_above_hull_meV_per_atom": 0, "magnetic_order": "none"}, "notes_on_the_results": {"notes": ["Aligned by the mean electrostatic potential, HSE06's valence-band top lies 0.27 eV below r²SCAN+rVV10's, and its conduction-band bottom 0.02 eV below r²SCAN+rVV10's, whose gap is 3.08 eV with the supercell's settings. These values leave out spin–orbit coupling, which narrows the ground state's gap by 0.26 eV. Unless it is said below, a deep level stays put while those edges move, so its depth changes by that edge's shift.", "The level (+2/0) takes more than one electron at once, but there the charge +1 lies 0.04 eV higher, so near that a negative U isn't shown. The level (0/−2) takes more than one electron at once (negative U), and there the charge −1 lies 0.19 eV higher with its hole self-trapped (and its self-interaction taken out).", "At a charge of −2, it has 4 Mg at 2.68 Å. At a charge of 0, it has 3 Mg at 2.66 to 2.92 Å and 1 Te at 2.81 Å, and one Te atom has moved 1.4 Å away from it. At a charge of +2, it has 3 Te at 2.83 to 3.22 Å and 1 Mg at 3.14 Å, and one Mg atom has moved 2.6 Å away from it.", "From its element at 0 K, whatever else that would form, it costs 0.09 eV less.", "At a charge of +2 the defect can capture an electron from the conduction-band bottom, which frees 2.67 eV. The atoms then rearrange, by 26.0 amu^½ Å in mass-weighted distance, and give 1.07 eV to phonons, so the emission peaks at 1.60 eV. Of that relaxation, 0.07 eV is the correction for the cell's size, mostly for the ions' polarisation beyond it. The motion and its forces are only those within the cell. An atom moves by 1.5 Å or more, so that distance is too long if a like site lies nearer. By the forces that set off that motion, the phonons' mean energy is 18 meV, and so the Huang–Rhys factor is 59. That makes the band 0.33 eV wide at half its height in the cold, and 0.57 eV at 300 K. The two states' parabolas cross 0.60 eV up, which is the classical barrier to capture without light. Any error in HSE06's gap passes into these energies. This capture is at the level (+2/+1), 0.66 eV above the valence-band top and 2.67 eV below the conduction-band bottom. That isn't among the levels above, since the state at a charge of +1 misses being stable by 0.04 eV where it comes nearest. In that state, with one unpaired electron and 59% of the atoms' spin on two Te, it has 3 Mg at 2.75 to 3.00 Å and 1 Te at 2.76 Å, and one Te atom has moved 1.4 Å away from it. One pair of parabolas doesn't describe so long a move, so the phonons' energy, the Huang–Rhys factor and the barrier can't be trusted. In our tests in GaN, this method's emission peaks were 0.15 to 0.9 eV too low.", "That near the conduction-band bottom, and at so high a charge, (0/−2) may not lie in the gap at all, given the error of the correction for the cell's size.", "With the Fermi level at the valence-band top, the formation energy is 2.24 eV at a charge of +4 and 4.86 eV at −1. By these runs those charges are never stable, and in a larger cell the defect may not keep +4.", "The size correction reaches 2.4 eV, so the energy at a charge of +3 is less sure. Each charge's spin was chosen in PBEsol, at a k-point that splits degenerate levels, so a higher one may be the true one. At a charge of +2 it has pushed one Mg so far that it may have taken that atom's site, and left that atom as the interstitial. The two may then cost less apart. Only the nearest neighbours are listed, so longer bonds may be left out. HSE06 often makes so wide a gap too narrow, by a few tenths of an eV or, in the widest, by over 2 eV, so levels may lie further from one edge or both than is given, and one just inside the true gap may be missed. The edges' error also passes into the formation energies of charged states, and of those with a shallow or localised carrier."]}, "run_times": {"this_property": ["Our DFT code, r²SCAN single point, 2 runs (2 atoms): 3 s (5×5×5 k-mesh) and 4 s (8×8×8 k-mesh) on 4 vCPUs (Intel Xeon).", "Our DFT code, r²SCAN single point with band energies, 3 runs (2 atoms): from 3 s (5×5×5 k-mesh, bands at 11 k-points) to 6 s (7×7×7 k-mesh, bands at 4 k-points) on 4 vCPUs, summing to 13 s.", "Our DFT code, HSE06 single point (2 atoms, 4×4×4 k-mesh): 6 s on 16 vCPUs (AMD EPYC).", "Our DFT code, r²SCAN DFPT Γ-point phonons, permittivity and Born charges with their ground state (2 atoms, 5×5×5 k-mesh, further k-points of its own for the field's response): 11 s on 4 vCPUs (AMD EPYC).", "pydefect, finite-size charge corrections, 36 runs: 2 to 3 s each on 4 vCPUs, summing to 81 s.", "Its runs, timed or not, include those on the perfect crystal, and any on an element, but not those behind its hull of competing phases."]}}